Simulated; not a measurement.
{"formula": "Sc4PtAg2In", "space_group": "R-3m", "property": "optical response and colour of a metal", "method": {"name": "r²SCAN", "program": "dft", "known_error": "In our tests on 21 metals, its reflectance near 633 nm missed the measured one by 4 percentage points in the median, but by 19 to 28 in copper, TiN and AuAl₂, and in an earlier test by 38 in VN."}, "notes": ["The spectrum is that of independent particles, without local fields or spin–orbit coupling. The free electrons' damping isn't calculated, but taken as 0.1 eV. The transitions between bands are smeared by 0.1 eV, and their lifetimes, which would smooth peaks and dips, are left out.", "A reflectance is a flat surface's at normal incidence, and the colour is that of its mirror reflection in daylight. They and ε are means over polarisations. The film is free-standing and has that mean ε, and the sunlight is AM1.5G. The sphere is far smaller than the wavelength, and a value for a range is a mean over photon energy.", "r²SCAN puts the filled d bands of Ag too high, so any transitions from them begin too low, in a true metal by some tenths of an eV.", "The lowest plasmon is taken as the first energy at which ε₁ rises through zero with an ε₂ under 2, or under 5 if that zero is sharp. The strongest peak of energy loss can lie far higher. Over 8 eV ε₁ often grazes zero, so the plasmon can be many eV wide, and another zero could have counted. Its energy hasn't been tested against measurement."], "values": {"unscreened_plasma_energy_of_free_electrons_eV": 3.91, "least_unscreened_plasma_energy_over_polarisations_eV": 3.41, "polarisation_of_plasmon_and_onset": "across c", "lowest_plasmon_eV": 12.63, "interband_onset_eV": null, "reflectance_percent": {"450 nm": 39, "550 nm": 43, "633 nm": 44, "650 nm": 44}, "permittivity_at_633_nm": {"ε1": 0.46, "ε2": 12}, "interband_ε2": {"0.5 eV": 54, "0.75 eV": 33, "1 eV": 21, "1.25 eV": 17, "1.5 eV": 15, "2 eV": 12, "3 eV": 9.3, "5 eV": 8.2}, "colour_CIELAB": {"L*": 72, "a*": -1, "b*": 5, "C*": 5}, "sunlight_absorbed_by_an_opaque_piece_percent": 46, "daylight_through_a_10_nm_film_percent": 37, "width_of_hyperbolic_range_eV": 0.0, "absorption_of_a_small_sphere_in_water_um2_per_um3": {"400 to 700 nm": 22, "700 to 1350 nm": 8.8}, "mean_interband_ε2_from_800_to_2500_nm": 26}, "structure": {"cell": {"a": 4.838, "c": 23.56}, "sites": [["Sc", "6c", 0, 0, 0.1155], ["Sc", "6c", 0, 0, 0.3681], ["Pt", "3a", 0, 0, 0], ["Ag", "6c", 0, 0, 0.2416], ["In", "3b", 0, 0, 0.5]], "relaxed_in": "r²SCAN", "starting_structure": "a calculated one from the Alexandria database"}, "ground_state": {"method": "r²SCAN", "program": "dft", "energy_above_hull_meV_per_atom": 8, "magnetic_order": "none"}, "notes_on_the_results": {"notes": ["The free electrons' plasma energy is 3.91 eV (4.1 across c and 3.4 along c). The plasmon is given for light polarised across c, where the crystal conducts best. That polarisation's ε₁ first rises through zero at 1.84 eV, but with an ε₂ of 9.5 that is too damped to count as a plasmon. The lowest zero that is sharp, or has little loss, is the plasmon at 12.63 eV.", "Up to 8 eV, the mean ε₂ of the transitions between bands has a local peak of 11 at 5.4 eV. For light polarised across c, the ε₂ of the transitions between bands is already over 1 at 0.3 eV, the lowest energy that is looked at, so no onset is given. A clear window, in which it stays under 1 just above the plasmon, is looked for only where the plasmon lies under 5 eV.", "At 633 nm, by axis, ε is 0.93 + 11i across c and −0.49 + 13i along c. Depending on the polarisation, it reflects 42% across c and 48% along c, a contrast of 6 points.", "Between 0.5 and 5 eV, a small sphere of it in water absorbs with its most prominent peak at 4.92 eV, where its cross-section for each volume is 49 μm² per μm³ and ε is 0.58 + 8.5i for the polarisation that absorbs most. The sphere's plasmon needs ε₁ near −3.5 and a small ε₂.", "From 3.04 eV to 3.24 eV, ε₁ is negative for one polarisation and positive for another, and that is the widest of several such stretches. But to count as hyperbolic it has to be larger in size than ε₂ in both, and no such range is 0.05 eV wide. Within that stretch it comes nearest at 3.16 eV, where ε is 1.2 + 7.9i across c and −0.28 + 9.1i along c."]}, "run_times": {"this_property": ["r²SCAN single point with independent-particle optics (8 atoms, 392 k-points, 72 empty bands, k·p interpolation between the k-points): 16 min on 4 vCPUs (AMD EPYC)."]}}